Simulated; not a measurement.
{"formula": "NiRuF5", "space_group": "C2/c", "property": "surface energy and band edges", "of": {"face": "(1 1 1)", "termination": "F, with F at 0.78 Å and F at 1.55 Å beneath it as cut"}, "method": {"name": "r²SCAN+U (U = 2.4 eV on Ni) on a slab", "program": "dft"}, "notes": ["The cut isn't flat, but goes round some atoms.", "The cut breaks 7.4 Ru–F (1.98 to 2.08 Å) bonds per nm², for the two new faces together.", "With a U, the d or f electrons at a face may have several states, and no other was sought.", "The slab is bare and stoichiometric. A learned potential (PET-OMat) chose its cut and starting positions, from which r²SCAN+U relaxed it, with its middle held.", "The remaining notes are on the crystal's structure and ground state.", "r²SCAN+U can choose the wrong magnetic order, or give one to a crystal that really has none."], "caution": "Some of these results are doubtful; see the notes after them.", "values": {"surface_energy_J_per_m2": null, "ionisation_energy_eV": null, "electron_affinity_eV": null}, "structure": {"cell": {"a": 7.83, "b": 6.932, "c": 7.922, "beta": 116.93}, "sites": [["Ni", "4e", 0, 0.0954, 0.25], ["Ru", "4c", 0.25, 0.25, 0], ["F", "4e", 0, 0.7916, 0.25], ["F", "8f", 0.1097, 0.2862, 0.15], ["F", "8f", 0.2105, 0.0317, 0.4992]], "relaxed_in": "r²SCAN+U (U = 2.4 eV on Ni)", "starting_structure": "a calculated one from the Alexandria database", "slab": {"atoms": 168, "thickness_A": 21.2, "surface_cell": {"a": 10.46, "b": 10.53, "gamma": 100.4}}}, "ground_state": {"method": "r²SCAN+U", "program": "dft", "energy_above_hull_meV_per_atom": 172, "magnetic_order": "antiferromagnetic", "kind_of_order_is_decided_in_this_method": false}, "notes_on_the_results": {"notes": ["More than 3.5 Å below the face, neighbouring atoms move 0.8 Å against each other as the slab relaxes, so it may no longer be a piece of this crystal. So its figures are unreliable, and none is given as a value.", "The remaining notes are on the crystal's structure and ground state.", "The magnetic order is undecided, since the lowest states are too close to rank with confidence.", "The crystal has moments on Ru, which has no U, and in our tests on such compounds the gap in r²SCAN+U was typically a third of HSE06's.", "The ground state leaves out spin–orbit coupling, which is strong on Ru, and can change or remove the moments, and with them the order and any gap."], "on_the_method": {"known_error": "None applies, since it gives no value."}}, "run_times": {"this_property": ["The learned potential PET-OMat, first guess at the structure, which DFT may not use (28 atoms): 7 s on 4 vCPUs (AMD EPYC).", "The learned potential PET-OMat, screening and relaxations of candidate slabs, 5 runs: from 9 s (at most 96 atoms) to 9.8 min (at most 96 atoms, 8 faces) on 16 vCPUs, summing to 25 min.", "r²SCAN+U relaxation in a fixed cell, 7 runs (spin-polarised, cell with vacuum): from 6.6 min (84 atoms, 9 k-points, 10 steps) to 54 min (168 atoms, 9 k-points, 10 steps) on 16 vCPUs (Intel Xeon), summing to 2.2 h.", "r²SCAN+U relaxation in a fixed cell, 2 runs (spin-polarised, cell with vacuum): 36 min (168 atoms, 16 k-points, 10 steps) and 38 min (140 atoms, 20 k-points, 8 steps) on 32 vCPUs (Intel Xeon).", "r²SCAN+U single point, 9 runs (spin-polarised): from 57 s (28 atoms, 84 k-points) to 24 min (84 atoms, 42 k-points, cell with vacuum) on 16 vCPUs (Intel Xeon), summing to 89 min.", "r²SCAN+U single point, 2 runs (spin-polarised, cell with vacuum): 28 min (168 atoms, 36 k-points) and 64 min (140 atoms, 42 k-points) on 32 vCPUs (Intel Xeon).", "r²SCAN+U single point with band energies, 3 runs (spin-polarised): from 14 s (28 atoms, 3×3×3 k-mesh, bands at 1 k-point) to 20 min (168 atoms, 9 k-points, bands at 14 k-points, cell with vacuum) on 16 vCPUs (Intel Xeon), summing to 21 min.", "r²SCAN+U single point with band energies, 2 runs (spin-polarised, cell with vacuum): 40 min (168 atoms, 36 k-points, bands at 14 k-points) and 41 min (140 atoms, 42 k-points, bands at 17 k-points) on 32 vCPUs (Intel Xeon).", "HSE06 single point with band energies (28 atoms, 3×3×3 k-mesh, bands at 2 k-points, spin-polarised): 3.0 min on 16 vCPUs (Intel Xeon).", "Together these used 203 vCPU-hours.", "These runs were for 4 cuts of its faces together."]}}